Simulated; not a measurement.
{"formula": "Sr2CuTe2F2", "space_group": "P-4m2", "property": "Bader charges", "method": {"name": "r²SCAN, with Bader's analysis of the density", "program": "our DFT code", "known_error": "In our tests on over 100 crystals, our DFT code's and VASP's mean charges of an element differed by 0.01 e in the median, and by about 0.3 e at most, in perchlorates, where our DFT code's match a calculation with all the electrons."}, "notes": ["A Bader charge is not an oxidation state: in a salt it's usually smaller, and in an alloy it also counts how the atoms share the space.", "Our own script averages the atoms' charges, and gives any maximum of the density on a bond between two like atoms of a non-metal or metalloid to those atoms.", "Electrons between the atoms, as in an electride, count as an atom's unless the density has a maximum there.", "The values leave out spin–orbit coupling."], "structure": {"cell": {"a": 4.166, "c": 9.352}, "sites": [["Sr", "2g", 0, 0.5, 0.3537], ["Cu", "1a", 0, 0, 0], ["Te", "2g", 0, 0.5, 0.8392], ["F", "1c", 0.5, 0.5, 0.5], ["F", "1d", 0, 0, 0.5]], "relaxed_in": "r²SCAN", "starting_structure": "a calculated one from the Open Quantum Materials Database"}, "values": {"mean_charges_e": {"Sr": 1.61, "Cu": 0.23, "Te": -0.85, "F": -0.88}, "mean_basin_volumes_Å3": {"Sr": 17.9, "Cu": 16.2, "Te": 40.7, "F": 14.5}}, "ground_state": {"method": "r²SCAN", "program": "our DFT code", "energy_above_hull_meV_per_atom": 55, "magnetic_order": "none"}, "run_times": {"this_property": ["Our DFT code, r²SCAN single point with Bader charges (7 atoms, 576 k-points): 20 s on 4 vCPUs (AMD EPYC)."]}}